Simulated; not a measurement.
{"formula": "Cs3Ag2PdBr9", "space_group": "P-3m1", "property": "Bader charges", "method": {"name": "r²SCAN+rVV10, with Bader's analysis of the density", "program": "our DFT code", "known_error": "In our tests on over 100 crystals, our DFT code's and VASP's mean charges of an element differed by 0.01 e in the median, and by about 0.3 e at most, in perchlorates, where our DFT code's match a calculation with all the electrons."}, "notes": ["Sites are numbered by element in the order of the structure's list, and are given only where an element's atoms differ by 0.05 e or more.", "A Bader charge is not an oxidation state: in a salt it's usually smaller, and in an alloy it also counts how the atoms share the space.", "Our own script averages the atoms' charges, and gives any maximum of the density on a bond between two like atoms of a non-metal or metalloid to those atoms.", "Electrons between the atoms, as in an electride, count as an atom's unless the density has a maximum there."], "caution": "The crystal's structure or ground state is in some doubt; see the notes after the results.", "structure": {"cell": {"a": 7.558, "c": 9.212}, "sites": [["Cs", "1a", 0, 0, 0], ["Cs", "2d", "1/3", "2/3", 0.3276], ["Ag", "2d", "1/3", "2/3", 0.8289], ["Pd", "1b", 0, 0, 0.5], ["Br", "3e", 0.5, 0, 0], ["Br", "6i", 0.1604, 0.8396, 0.6594]], "relaxed_in": "r²SCAN+rVV10", "starting_structure": "a calculated one from the Alexandria database"}, "values": {"mean_charges_e": {"Cs": 0.85, "Ag": 0.62, "Pd": 0.63, "Br": -0.49}, "charges_of_unlike_sites_e": {"Br1": -0.55, "Br2": -0.46}, "mean_basin_volumes_Å3": {"Cs": 36.2, "Ag": 17.6, "Pd": 15.4, "Br": 33.0}}, "ground_state": {"method": "r²SCAN+rVV10", "program": "our DFT code", "energy_above_hull_meV_per_atom": 9, "magnetic_order": "none"}, "notes_on_the_results": {"notes": ["The remaining notes are on the crystal's structure and ground state.", "In our runs, under 1% of the halogen-rich crystals that began from a measured structure were metals without moments. So the real crystal may distort, split its valences or take moments, and have a gap, though HSE06 seldom opened one in such a metal's own structure."]}, "run_times": {"this_property": ["Our DFT code, r²SCAN+rVV10 single point with Bader charges (15 atoms, 243 k-points): 19 s on 16 vCPUs (Intel Xeon)."]}}